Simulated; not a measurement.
{"formula": "BiCuO3", "space_group": "Pnma", "property": "quasiparticle band gap", "method": {"name": "G₀W₀ from r²SCAN with the DFT code's correction for the incomplete basis, without phonons or spin–orbit coupling, but for the values that name the coupling", "program": "The DFT code, with the basis correction from", "known_error": "In our tests on 40 compounds of Cu, G₀W₀ from r²SCAN with the basis correction and the self-energy's diagonal alone missed 26 measured band gaps by 0.3 eV on average (by 14% in the median) and by 0.8 at worst, and was too wide in 6 and too narrow in 20. It lay from 0.19 eV below to 0.78 eV above the 14 measured optical gaps, which excitons can lower, and differed from them by 7% in the median. Spin–orbit coupling was included in those tests."}, "notes": ["For the gap with spin–orbit coupling, each band edge is moved as the coupling moves it in r²SCAN.", "Coordinates of k are in the reciprocal axes of the conventional cell.", "The remaining notes are on the crystal's structure and ground state.", "r²SCAN binds monovalent Cu in oxides too weakly against divalent Cu and the metal, by about 0.1 eV for each Cu atom in our test against measurement. So it makes Cu₂O unstable against CuO and Cu, though the real one is stable."], "caution": "The crystal's structure or ground state is in some doubt; see the notes after the results.", "values": {"band_gap_eV": 1.36, "gap_type": "indirect, but nearly direct", "valence_top_at": "near k = (0.2, 0, 0.12)", "conduction_bottom_at": "near k = (0, 0.19, 0.2)", "least_direct_gap_eV": 1.4, "least_direct_gap_at": "near k = (0.03, 0.1, 0.15)", "numerical_error_eV": 0.25, "quasiparticle_weight_at_valence_top": 0.7, "quasiparticle_weight_at_conduction_bottom": 0.67, "gap_between_the_same_states_in_r²SCAN_eV": 0.82, "gap_between_the_same_states_with_bare_exchange_eV": 7.1, "band_gap_with_spin_orbit_eV": 1.36, "least_direct_gap_with_spin_orbit_eV": 1.4}, "structure": {"cell": {"a": 8.892, "b": 6.124, "c": 5.299}, "sites": [["Bi", "4c", 0.1832, 0.25, 0.5123], ["Cu", "4a", 0, 0, 0], ["O", "4c", 0.4266, 0.25, 0.6507], ["O", "8d", 0.1701, 0.4963, 0.8163]], "relaxed_in": "r²SCAN", "starting_structure": "a calculated one from the Alexandria database"}, "ground_state": {"method": "r²SCAN", "program": "dft", "energy_above_hull_meV_per_atom": 28, "band_gap_eV": 0.81, "band_gap_with_spin_orbit_eV": 0.81, "magnetic_order": "none"}, "notes_on_the_results": {"notes": ["At their nearest, the two edges' k-points lie 0.25 Å⁻¹ apart.", "Other k-points, in another valley or along a flat band, lie so near an edge in energy that whether the gap is direct is too close to tell. Taken at face value, the conduction band is 0.05 eV higher at Γ than at a point near k = (0, 0.19, 0.2).", "On 18 k-points, with the screening and the empty bands cut off at 100 eV, G₀W₀'s gap is an unconverged 1.59 eV between the final edge states. Extrapolating the mesh, from 8 and 18 points, changes that by −0.04 eV. The DFT code's own correction for the incomplete basis, taken from two further runs on that finer mesh, one without it and one with it and with the program's own choice of bands and screening cutoff, changes it by −0.19 eV. An edge lies between the mesh's points, where the correction is interpolated. The numerical error is about ±0.25 eV, mostly from the basis. The basis's share of that error isn't measured for this crystal, but is taken as 40% of the correction, and at least 0.25 eV.", "The compact d levels of Cu converge very slowly with the basis in GW, so where they form a band edge, the gap rests on the DFT code's correction for that basis, and may be off by a few tenths of an eV.", "Spin–orbit coupling changes r²SCAN's gap by under 0.02 eV.", "With the coupling, r²SCAN's least direct gap is 0.88 eV. Its bands are taken not to be inverted, since the states on the gap's two sides don't exchange their weights on the elements.", "As is usual, this G₀W₀ takes only the self-energy's diagonal, and linearises the quasiparticle equation. The weights Z are from the runs without the basis correction.", "The DFT code gives the quasiparticle levels and their correction for the basis, and our own scripts extrapolate them in k-points and interpolate them onto a denser mesh of k-points.", "The remaining notes are on the crystal's structure and ground state.", "The crystal's relaxation moved far from the starting structure."]}, "run_times": {"this_property": ["G₀W₀@r²SCAN quasiparticle energies with their ground state (20 atoms, 8 k-points, 759 bands, 100 eV screening cutoff): 31 s on 4 vCPUs (AMD EPYC).", "G₀W₀@r²SCAN quasiparticle energies with their ground state (20 atoms, 18 k-points, 759 bands, 100 eV screening cutoff): 24 s on 16 vCPUs (AMD EPYC).", "r²SCAN single point with band energies, 3 runs (20 atoms): from 17 s (90 k-points, bands at 3 k-points) to 22 s (90 k-points, bands at 7 k-points) on 4 vCPUs (AMD EPYC), summing to 57 s.", "G₀W₀@r²SCAN quasiparticle energies without the basis correction, with their ground state (20 atoms, 18 k-points, 759 bands, 100 eV screening cutoff): 72 s on 4 vCPUs (Intel Xeon).", "G₀W₀@r²SCAN quasiparticle energies with the basis correction, with their ground state (20 atoms, 18 k-points, 499 bands, 101 eV screening cutoff): 58 s on 4 vCPUs (Intel Xeon).", "r²SCAN+SOC single point with band energies, 2 runs (20 atoms, 75 k-points): 21 s (bands at 9 k-points) and 24 s (with a search for the band edges over many further k-points) on 16 vCPUs (AMD EPYC).", "Together these used 33 vCPU-minutes."]}}